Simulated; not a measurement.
{"formula": "C26H36Cd2N2S6", "space_group": "P-1", "property": "Bader charges", "method": {"name": "r²SCAN+rVV10, with Bader's analysis of the density", "program": "our DFT code", "known_error": "In our tests on over 100 crystals, our DFT code's and VASP's mean charges of an element differed by 0.01 e in the median, and by about 0.3 e at most, in perchlorates, where our DFT code's match a calculation with all the electrons."}, "notes": ["Sites are numbered by element in the order of the structure's list, and are given only where an element's atoms differ by 0.05 e or more.", "A Bader charge is not an oxidation state: in a salt it's usually smaller, and in an alloy it also counts how the atoms share the space.", "Our own script averages the atoms' charges, and gives any maximum of the density on a bond between two like atoms of a non-metal or metalloid to those atoms.", "The remaining notes are on the crystal's structure and ground state.", "The gap in r²SCAN+rVV10 is typically 20 to 30% too narrow, by our tests."], "caution": "The crystal's structure or ground state is in some doubt; see the notes after the results.", "values": {"mean_charges_e": {"N": -1.06, "H": 0.07, "Cd": 0.88, "C": 0.01, "S": -0.42}, "charges_of_unlike_sites_e": {"H1": 0.06, "H2": 0.07, "H3": 0.09, "H4": 0.05, "H5": 0.09, "H6": 0.05, "H7": 0.06, "H8": 0.11, "H9": 0.06, "H10": 0.1, "H11": 0.05, "H12": 0.06, "H13": 0.06, "H14": 0.09, "H15": 0.04, "H16": 0.08, "H17": 0.04, "H18": 0.09, "C1": 0.23, "C2": -0.03, "C3": -0.04, "C4": 0.25, "C5": -0.17, "C6": 0.23, "C7": 0.23, "C8": -0.05, "C9": -0.04, "C10": -0.17, "C11": -0.04, "C12": -0.16, "C13": -0.05, "S1": -0.41, "S2": -0.39, "S3": -0.45}, "mean_basin_volumes_Å3": {"N": 7.3, "H": 6.5, "Cd": 19.6, "C": 10.5, "S": 30.5}}, "structure": {"cell": {"a": 8.664, "b": 9.319, "c": 11.225, "alpha": 105.24, "beta": 107.44, "gamma": 102.08}, "sites": [["N", "2i", 0.1419, 0.0478, 0.2813], ["H", "2i", 0.0521, 0.8782, 0.8257], ["H", "2i", 0.0116, 0.1878, 0.8032], ["H", "2i", 0.1059, -0.0281, 0.7177], ["H", "2i", 0.0283, 0.8972, 0.0805], ["H", "2i", 0.0386, 0.2235, 0.3509], ["H", "2i", 0.1229, 0.4206, 0.1917], ["H", "2i", 0.1342, 0.501, 0.8345], ["H", "2i", 0.1941, 0.8472, 0.185], ["H", "2i", 0.1132, 0.9517, 0.427], ["H", "2i", 0.2471, 0.1501, 0.4914], ["H", "2i", 0.2507, 0.5959, 0.4593], ["H", "2i", 0.3348, 0.8067, 0.7726], ["H", "2i", 0.2278, 0.1547, 0.1584], ["H", "2i", 0.3124, 0.2719, 0.3309], ["H", "2i", 0.3686, 0.7229, 0.9648], ["H", "2i", 0.3219, 0.9945, 0.4225], ["H", "2i", 0.4446, 0.6462, 0.3459], ["H", "2i", 0.386, 0.111, 0.2742], ["Cd", "2i", 0.4031, 0.3669, 0.829], ["C", "2i", -0.0052, 0.1101, 0.2716], ["C", "2i", 0.069, 0.455, 0.1072], ["C", "2i", 0.0764, 0.5002, 0.9078], ["C", "2i", 0.0844, 0.8891, 0.1782], ["C", "2i", 0.1477, 0.4541, 0.0152], ["C", "2i", 0.2119, 1.0354, 0.4161], ["C", "2i", 0.2773, 0.1547, 0.2598], ["C", "2i", 0.3599, 0.5532, 0.4775], ["C", "2i", 0.407, 0.8929, 0.8719], ["C", "2i", 0.3858, 0.4711, 0.5663], ["C", "2i", 0.4273, 0.8449, 0.9812], ["C", "2i", 0.4788, 0.0497, 0.8887], ["C", "2i", 0.4707, 0.581, 0.4128], ["S", "2i", 0.2351, 0.4341, 0.6397], ["S", "2i", 0.3243, 0.3835, 0.0348], ["S", "2i", 0.4504, 0.1082, 0.7481]], "relaxed_in": "r²SCAN+rVV10", "starting_structure": "a measured one from the Crystallography Open Database"}, "ground_state": {"method": "r²SCAN+rVV10", "program": "our DFT code", "energy_above_hull_meV_per_atom": 146, "magnetic_order": "none"}, "notes_on_the_results": {"notes": ["The basins leave out 6% of the cell, where the density is under 0.001 electrons per bohr³.", "The remaining notes are on the crystal's structure and ground state.", "The crystal's relaxation moved far from the starting structure.", "Its volume ends 6% smaller than in the measured structure from which it began."]}, "run_times": {"this_property": ["Our DFT code, r²SCAN+rVV10 single point with Bader charges (72 atoms, 60 k-points): 50 s on 16 vCPUs (AMD EPYC)."]}}